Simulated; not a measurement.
{"formula": "Mn3As7", "space_group": "Im-3m", "property": "band gap", "method": {"name": "HSE06, without phonons or spin–orbit coupling", "program": "dft", "known_error": "In our tests HSE06 closed several narrow gaps, of up to 0.3 eV, and an optical one of 0.75 eV. A zero can also be false where the real crystal has a lower symmetry."}, "notes": ["The run keeps the crystal's symmetry, so it could miss a gap that needs orbitals or charges to order.", "The remaining notes are on the crystal's structure and ground state.", "A non-collinear magnetic order, of which none was calculated, may be lower.", "r²SCAN can give a metal moments that are too large, or that the real one lacks, and can choose the wrong order."], "caution": "Some of these results are doubtful; see the notes after them.", "values": {"band_gap_eV": 0.0}, "structure": {"cell": {"a": 8.608}, "sites": [["Mn", "12e", 0.3401, 0, 0], ["As", "12d", 0.25, 0, 0.5], ["As", "16f", 0.1634, 0.1634, 0.1634]], "relaxed_in": "r²SCAN", "starting_structure": "a guess, made by putting other elements into another crystal's structure, and relaxing or resizing it with learned potentials"}, "ground_state": {"method": "r²SCAN", "program": "dft", "energy_above_hull_meV_per_atom": 282, "band_gap_eV": 0.0, "magnetic_order": "antiferromagnetic"}, "notes_on_the_results": {"notes": ["The moments change markedly in HSE06: one on Mn is 3.22 μB, against 2.18 μB in r²SCAN.", "The remaining notes are on the crystal's structure and ground state.", "In its magnetic order, a distortion shifts atoms by up to 0.04 Å, which is averaged out in the structure that is given."]}, "run_times": {"this_property": ["HSE06 single point with band energies (40 atoms, 2×2×2 k-mesh, bands at 6 k-points, spin-polarised): 1.7 min on 32 vCPUs (Intel Xeon).", "HSE06 single point (40 atoms, 2×2×2 k-mesh, spin-polarised): 51 s on 16 vCPUs (Intel Xeon).", "Together these used 69 vCPU-minutes."]}}